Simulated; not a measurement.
{"formula": "Nb2RhAu2", "space_group": "Immm", "property": "relaxed structure and formation energy", "method": {"name": "r²SCAN", "program": "our DFT code", "known_error": "On alloys and other crystals with few anions or none in our tests, it missed measured formation enthalpies by 0.05 eV per atom and volumes by 1.5% on average. Its competing phases and elements may have used any of our builds. Put on one zero, their energies agreed within 0.13 meV per atom in nine of ten, but about one magnetic run in fifty ended in another state."}, "notes": ["A learned potential took the relaxation's first steps, and DFT finished it. No distortion of lower symmetry was looked for, except any that an order of spins or orbitals brings, so the crystal may be unstable against one.", "The values with spin–orbit coupling rest on a further run, with no atom moved. All the others leave it out. In our tests on six compounds, our DFT code and VASP differed by 0.01 eV per atom on average in the coupling's effect on the formation energy.", "The hull is built from a list of measured and predicted phases of these elements, in the same method. Most of those were relaxed by a learned potential and then loosely by DFT, which in a few left the potential's cell as it was.", "In our tests the cohesive energies of 22 transition metals missed by 0.4 eV per atom on average, and a compound carries its elements' errors in proportion.", "The states at the Fermi level are averaged over about 0.1 eV.", "The formation energy is relative to bcc Nb, fcc Rh and fcc Au.", "Our list of phases has no other structure of this formula, so none was compared."], "caution": "Some of these results are doubtful; see the notes after them.", "structure": {"cell": {"a": 2.864, "b": 4.034, "c": 14.374}, "sites": [["Nb", "4i", 0, 0, 0.4058], ["Rh", "2a", 0, 0, 0], ["Au", "4i", 0, 0, 0.1975]], "relaxed_in": "r²SCAN", "before_relaxation": {"source": "a calculated one from the Alexandria database", "space_group": "C2/m", "cell": {"a": 14.679, "b": 4.089, "c": 2.88, "beta": 99.6}, "sites": [["Nb", "4i", 0.406, 0, 0.3784], ["Rh", "2a", 0, 0, 0], ["Au", "4i", 0.1973, 0, 0.2028]]}}, "values": {"formation_energy_eV_per_atom": -0.263, "energy_above_hull_meV_per_atom": 24, "cohesive_energy_eV_per_atom": 5.29, "band_gap_eV": 0.0, "states_at_fermi_level_per_eV_per_atom": 0.62, "unenhanced_sommerfeld_coefficient_mJ_per_K2_per_mol_of_atoms": 1.46, "density_g_per_cm3": 13.66, "volume_Å3_per_atom": 16.6, "magnetic_order": "none", "list_of_orders": [{"order": "parallel spins", "energy_meV_per_magnetic_atom": -0.6}, {"order": "no moments", "energy_meV_per_magnetic_atom": 0}], "formation_energy_with_spin_orbit_eV_per_atom": -0.283, "band_gap_with_spin_orbit_eV": 0.0, "states_at_fermi_level_with_spin_orbit_per_eV_per_atom": 0.63, "dimensions_of_bonding": 3, "is_polar": false, "nearest_neighbours_Å": {"Nb–Nb": 2.71, "Nb–Rh": 2.82, "Rh–Au": 2.84}, "neighbours": {"Nb": "3 Nb (1 at 2.71 and 2 at 2.86 Å), 4 Rh at 2.82 Å and 5 Au (4 at 2.88 and 1 at 2.99 Å) [cuboctahedron]", "Rh": "8 Nb at 2.82 Å, 2 Au at 2.84 Å and 2 Rh at 2.86 Å [cuboctahedron]", "Au": "1 Rh at 2.84 Å, 6 Au (2 at 2.86 and 4 at 2.90 Å) and 5 Nb (4 at 2.88 and 1 at 2.99 Å) [cuboctahedron]"}, "lowest_mixture_of_other_formulas": [{"formula": "NbRhAu", "space_group": "I4mm", "share_of_atoms": 0.6, "formation_energy_eV_per_atom": -0.356, "structure_is_from": "Alexandria"}, {"formula": "Nb3Au2", "space_group": "I4/mmm", "share_of_atoms": 0.25, "formation_energy_eV_per_atom": -0.193, "structure_is_from": "the Materials Project"}, {"formula": "NbAu2", "space_group": "P6/mmm", "share_of_atoms": 0.15, "formation_energy_eV_per_atom": -0.168, "structure_is_from": "the Materials Project"}], "energy_above_that_mixture_meV_per_atom": 24}, "notes_on_the_results": {"notes": ["The crystal's relaxation began in space group C2/m with 5 atoms in the primitive cell, and ended within 0.03 Å of the higher symmetry of space group Immm.", "This is the lowest state found from eight collinear starts. The list's distances and energies, per Nb, are from rougher runs with fewer k-points, on the structure relaxed from parallel spins. With the two compared states relaxed and with the full k-points, the lowest of them loses its moments."]}, "run_times": {"relaxation_and_ground_state": ["The learned potential PET-MAD, first guess at the structure, which DFT may not use (5 atoms): 12 s on 4 vCPUs (AMD EPYC).", "Our DFT code, r²SCAN single point, 9 runs (5 atoms): from 10 s (400 k-points, light settings) to 21 s (405 k-points, spin-polarised, light settings) on 4 vCPUs (AMD EPYC), summing to 2.2 min.", "Our DFT code, r²SCAN single point, 4 runs (10 atoms, spin-polarised, light settings): from 9 s (200 k-points) to 20 s (216 k-points) on 16 vCPUs, summing to 63 s.", "Our DFT code, r²SCAN relaxation, 6 runs (5 atoms): from 16 s (480 k-points, 12 steps) to 31 s (480 k-points, spin-polarised, 9 steps) on 16 vCPUs (AMD EPYC), summing to 2.6 min.", "Our DFT code, r²SCAN single point with band energies (5 atoms, 528 k-points, bands at 702 k-points): 13 s on 16 vCPUs (AMD EPYC).", "Our DFT code, r²SCAN single point with density of states (5 atoms, 200 k-points, 1,600-point k-mesh for the density of states): 14 s on 4 vCPUs (AMD EPYC).", "Our DFT code, r²SCAN+SOC single point with density of states (5 atoms, 200 k-points, 1,600-point k-mesh for the density of states): 23 s on 16 vCPUs (AMD EPYC).", "Together these used 79 vCPU-minutes."]}}